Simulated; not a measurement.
{"formula": "CaCuF4", "space_group": "I4/mcm", "property": "lattice thermal conductivity", "of": {"temperature_K": 300}, "method": {"name": "the phonons' Boltzmann equation with three-phonon, four-phonon and isotope scattering but none by spins, and wave-like tunnelling between branches, on forces from r²SCAN", "program": "The DFT code, phono3py 4.13 and FourPhonon 1.3, with our own scripts for the force constants", "known_error": "In our test of r²SCAN near 300 K on 44 crystals that are bonded in three dimensions, it lay typically 13% above single crystals' measured values and 50% above polycrystals', and one in ten was off by a factor of 2. None of those was a metal or a magnet, or held hydrogen."}, "notes": ["The conductivity is a mean over directions, for the perfect lattice as it is at 0 K, whether or not that survives to this temperature.", "The force constants were fitted to the forces in 40 randomly displaced supercells, with Born charges found by perturbation theory with PBEsol+U, on the crystal as relaxed in that, with a U of 7 eV on Cu.", "The forces are those of the antiferromagnetic state that was calculated, at 0 K. Heat that the spins carry is left out, and so is their scattering of phonons. That scattering would lower the lattice's part, above all where the spins are disordered. In our test at 300 K, MnF₂, MnO and MnTe, and NiO and Fe₂O₃ with a U, came out at 0.7 to 1.4 times their measured conductivities, but Cr₂O₃ at 3.4 times.", "The strongest bonds set the cubic forces' share, which says little of a loosely held atom.", "The carriers' medians are weighted by the heat that each mode carries, and that of the free path needn't be the product of the other two. These medians follow whichever modes still carry the heat, so more scattering can raise them.", "Branches are counted from the lowest at each wavevector.", "The phonons' mesh has 810 wavevectors, and a listed mode's share of the heat is that of all its equivalent wavevectors together. The modes nearest Γ also stand for the longer waves that the mesh misses, so their shares, and those of the lowest frequencies, depend on the mesh.", "Tunnelling between branches is in the conductivity, and is left out of the shares of the heat and of the medians.", "The grains' walls are taken to scatter every phonon. The values by axis within one grain have the bulk crystal's tunnelling.", "The heat capacity and the diffusivity too are the vibrations' alone.", "Wavevectors q are in the reciprocal axes of the conventional cell.", "The remaining notes are on the crystal's structure and ground state.", "r²SCAN can choose the wrong magnetic order, or give one to a crystal that really has none."], "caution": "The crystal's structure or ground state is in some doubt; see the notes after the results.", "values": {"conductivity_W_per_m_K": 5.1, "conductivity_by_axis_W_per_m_K": {"a": 5.0, "b": 5.0, "c": 5.4}, "isotopically_pure_conductivity_W_per_m_K": 5.1, "conductivity_in_100_nm_grains_W_per_m_K": 3.7, "conductivity_by_axis_within_one_100_nm_grain_W_per_m_K": {"a": 3.6, "b": 3.6, "c": 3.7}, "frequency_below_which_heat_is_carried_in_100_nm_grains_cm-1": {"50%": 78, "90%": 250}, "percent_of_heat_by_the_lowest_three_branches_in_100_nm_grains": 61, "lattice_thermal_diffusivity_mm2_per_s": 1.8, "isochoric_heat_capacity_MJ_per_m3_K": 2.85, "heat_carriers": {"median_free_path_nm": 29, "median_speed_km_per_s": 2.9, "median_lifetime_ps": 9.1, "percent_of_heat_capacity_that_carries_half_the_heat": 0.77}, "frequency_below_which_heat_is_carried_cm-1": {"50%": 60, "90%": 218}, "percent_of_heat_by_frequency_cm-1": {"0 to 50": 37, "50 to 100": 35, "100 to 150": 10, "150 to 200": 7, "200 to 250": 5, "250 to 300": 4, "over 300": 3}, "percent_of_heat_by_branch": {"1": 21, "2": 29, "3": 22, "4": 1, "5": 1, "6": 1, "7 to 36": 24}, "modes_that_carry_the_most_heat": [{"branch": 2, "at": "q = (1/9, 0, 1/5)", "equivalent_wavevectors": 8, "frequency_cm-1": 31, "speed_km_per_s": 3.2, "lifetime_ps": 55, "percent_of_heat": 5.3}, {"branch": 3, "at": "q = (1/9, 0, 0)", "equivalent_wavevectors": 4, "frequency_cm-1": 39, "speed_km_per_s": 5.5, "lifetime_ps": 28, "percent_of_heat": 4.6}, {"branch": 3, "at": "q = (1/9, 0, 1/5)", "equivalent_wavevectors": 8, "frequency_cm-1": 55, "speed_km_per_s": 5.6, "lifetime_ps": 14, "percent_of_heat": 4.1}, {"branch": 3, "at": "q = (0, 0, 1/5)", "equivalent_wavevectors": 2, "frequency_cm-1": 42, "speed_km_per_s": 6.5, "lifetime_ps": 36, "percent_of_heat": 3.9}, {"branch": 2, "at": "q = (1/9, 1/9, 1/5)", "equivalent_wavevectors": 8, "frequency_cm-1": 38, "speed_km_per_s": 3.2, "lifetime_ps": 33, "percent_of_heat": 2.7}, {"branch": 1, "at": "q = (1/9, 0, 0)", "equivalent_wavevectors": 4, "frequency_cm-1": 20, "speed_km_per_s": 2.9, "lifetime_ps": 56, "percent_of_heat": 2.6}, {"branch": 2, "at": "q = (1/9, 0, 0)", "equivalent_wavevectors": 4, "frequency_cm-1": 23, "speed_km_per_s": 3.3, "lifetime_ps": 41, "percent_of_heat": 2.5}, {"branch": 3, "at": "q = (1/9, 1/9, 1/5)", "equivalent_wavevectors": 8, "frequency_cm-1": 66, "speed_km_per_s": 5.2, "lifetime_ps": 8.9, "percent_of_heat": 2.0}], "heat_capacity_weighted_anharmonic_linewidth_percent_of_frequency": 2.8, "cubic_forces_at_classical_thermal_displacements_percent_of_harmonic": 20, "four_phonon_percent_of_heat_carrying_phonons_scattering": 10, "tunnelling_percent_of_conductivity": 9}, "structure": {"cell": {"a": 5.388, "c": 10.293}, "sites": [["Ca", "4a", 0, 0, 0.25], ["Cu", "4d", 0, 0.5, 0], ["F", "16l", 0.1787, 0.6787, 0.1278]], "relaxed_in": "r²SCAN", "starting_structure": "a measured one from the Crystallography Open Database"}, "ground_state": {"method": "r²SCAN", "program": "dft", "energy_above_hull_meV_per_atom": 0, "magnetic_order": "antiferromagnetic"}, "notes_on_the_results": {"notes": ["The conductivity would be 11% higher without four-phonon scattering, and unchanged in the relaxation-time approximation.", "Our own correction for the longest sound waves, which phono3py's mesh samples poorly, gives 13% of the conductivity.", "Tunnelling isn't calculated again for the mean values without four-phonon scattering, with one isotope of each element and in grains, but is held at 0.47 W/(m K).", "By the fitted force constants, the lowest optical mode at Γ is 104 cm⁻¹, with 99% of its kinetic energy on F; and the lowest mode of the waves that double the cell, at the zone-boundary point q = (0, 0, 1), is 54 cm⁻¹, with 81% of its kinetic energy on F and 19% on Ca.", "A separate calculation of its harmonic spectrum, by frozen waves, found no imaginary mode at its own wavevectors.", "The remaining notes are on the crystal's structure and ground state.", "Without a U, the gap in r²SCAN of a compound with moments on an open d shell can be several times too narrow."]}, "run_times": {"this_property": ["Drawing of randomly displaced supercells: 1 s on 4 vCPUs (AMD EPYC).", "r²SCAN single point, 44 runs (spin-polarised): from 13 s (72 atoms, 4 k-points) to 78 s (120 atoms, 2×2×2 k-mesh) on 16 vCPUs, summing to 24 min.", "PBEsol+U single point, 5 runs (24 atoms, spin-polarised): from 10 s (16 k-points, light settings) to 25 s (128 k-points) on 4 vCPUs (AMD EPYC), summing to 71 s.", "PBEsol+U search for the lowest filling of the orbitals, 2 runs (24 atoms, 8 k-points, spin-polarised, light settings): 6 to 15 s each on 4 vCPUs (AMD EPYC).", "PBEsol+U relaxation (24 atoms, 36 k-points, spin-polarised, 5 steps): 10 s on 16 vCPUs (AMD EPYC).", "PBEsol+U single point with band energies, 2 runs (24 atoms, 128 k-points, spin-polarised): 13 s (bands at 13 k-points) and 20 s (bands at 43 k-points) on 16 vCPUs (AMD EPYC).", "PBEsol+U DFPT permittivity and Born charges with their ground state (24 atoms, 36 k-points, spin-polarised): 85 s on 16 vCPUs (AMD EPYC).", "phono3py and FourPhonon, phonon Boltzmann transport with three-phonon scattering and randomly sampled four-phonon processes, after a fit of force constants to given forces (12 atoms, 810 three-phonon q-points): 3.5 min on 16 vCPUs (Intel Xeon).", "Together these used 8.0 vCPU-hours."]}}